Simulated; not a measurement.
{"formula": "SrCuInS3", "space_group": "P2_1/m", "property": "infrared spectrum", "method": {"name": "r²SCAN, from the harmonic vibrations at Γ and the Born charges", "program": "dft", "known_error": "In our tests of r²SCAN on 200 measured infrared and Raman lines of 41 crystals, half of the frequencies were within 1.6% and nine in ten within 7%, soft ones worst, but no intensity was compared with a measurement."}, "notes": ["By symmetry, the optical modes are 12Ag + 6Bg, seen in Raman spectra alone; and 5Au + 10Bu, seen in infrared spectra alone.", "Only a few kinds of bond are examined in naming a mode's motion, so it may also stretch others.", "The lines are at their harmonic, transverse frequencies. Stability away from Γ wasn't calculated. Intensities are areas, averaged over directions and for a mole of the formula as it's written. A relative one has the largest as 100, and is null where symmetry forbids the line. Brackets give the direction of the field that is absorbed. Only the main shares of the kinetic energy are given.", "The remaining notes are on the crystal's structure and ground state.", "r²SCAN puts Cu's and Ag's filled d levels too high, so such a compound's gap is typically 0.6 to 1.1 eV too narrow, and can close."], "structure": {"cell": {"a": 8.117, "b": 3.914, "c": 8.478, "beta": 104.28}, "sites": [["Sr", "2e", 0.1881, 0.25, 0.2435], ["Cu", "2e", 0.0696, 0.25, 0.5795], ["In", "2e", 0.667, 0.25, 0.1561], ["S", "2e", 0.1117, 0.25, 0.8631], ["S", "2e", 0.56, 0.25, 0.8422], ["S", "2e", 0.7754, 0.25, 0.4702]], "relaxed_in": "r²SCAN", "starting_structure": "a calculated one from the Open Quantum Materials Database"}, "values": {"infrared_active_lines": 15, "strongest_line_cm-1": 189, "its_intensity_km_per_mol": 551, "total_intensity_km_per_mol": 2120, "highest_polar_longitudinal_frequency_cm-1": 305, "lines": [{"frequency_cm-1": 55, "symmetry": "Ag", "relative_intensity": null, "raman_active": true, "kinetic_energy": "In 49%, Sr 38%"}, {"frequency_cm-1": 59, "symmetry": "Bu (⊥ b)", "relative_intensity": 1, "raman_active": false, "kinetic_energy": "Cu 47%, Sr 22%, S 19%"}, {"frequency_cm-1": 67, "symmetry": "Au (∥ b)", "relative_intensity": 0, "raman_active": false, "kinetic_energy": "Cu 67%, In 26%"}, {"frequency_cm-1": 67, "symmetry": "Bg", "relative_intensity": null, "raman_active": true, "kinetic_energy": "In 74%, Sr 17%"}, {"frequency_cm-1": 87, "symmetry": "Au (∥ b)", "relative_intensity": 9, "raman_active": false, "kinetic_energy": "Sr 49%, In 31%"}, {"frequency_cm-1": 89, "symmetry": "Ag", "relative_intensity": null, "raman_active": true, "kinetic_energy": "Sr 44%, Cu 31%, In 17%"}, {"frequency_cm-1": 90, "symmetry": "Bg", "relative_intensity": null, "raman_active": true, "kinetic_energy": "Sr 75%, In 19%"}, {"frequency_cm-1": 103, "symmetry": "Ag", "relative_intensity": null, "raman_active": true, "kinetic_energy": "Cu 54%, In 27%, Sr 16%"}, {"frequency_cm-1": 106, "symmetry": "Bu (⊥ b)", "relative_intensity": 2, "raman_active": false, "kinetic_energy": "Cu 48%, In 31%, S 17%"}, {"frequency_cm-1": 112, "symmetry": "Bu (⊥ b)", "relative_intensity": 4, "raman_active": false, "kinetic_energy": "Sr 52%, Cu 21%, In 21%"}, {"frequency_cm-1": 124, "symmetry": "Ag", "relative_intensity": null, "raman_active": true, "kinetic_energy": "Sr 60%, In 18%, Cu 18%"}, {"frequency_cm-1": 139, "symmetry": "Bg", "relative_intensity": null, "raman_active": true, "kinetic_energy": "Cu 60%, S 36%"}, {"frequency_cm-1": 140, "symmetry": "Au (∥ b)", "relative_intensity": 66, "raman_active": false, "kinetic_energy": "S 76%, Sr 21%", "motion": "stretches Cu–S"}, {"frequency_cm-1": 142, "symmetry": "Bu (⊥ b)", "relative_intensity": 39, "raman_active": false, "kinetic_energy": "Sr 69%"}, {"frequency_cm-1": 149, "symmetry": "Ag", "relative_intensity": null, "raman_active": true, "kinetic_energy": "Cu 67%, S 22%"}, {"frequency_cm-1": 157, "symmetry": "Ag", "relative_intensity": null, "raman_active": true, "kinetic_energy": "In 48%, Sr 33%, S 17%"}, {"frequency_cm-1": 168, "symmetry": "Bg", "relative_intensity": null, "raman_active": true, "kinetic_energy": "S 96%"}, {"frequency_cm-1": 170, "symmetry": "Au (∥ b)", "relative_intensity": 27, "raman_active": false, "kinetic_energy": "S 91%"}, {"frequency_cm-1": 183, "symmetry": "Au (∥ b)", "relative_intensity": 48, "raman_active": false, "kinetic_energy": "S 91%"}, {"frequency_cm-1": 189, "symmetry": "Bu (⊥ b)", "relative_intensity": 100, "raman_active": false, "kinetic_energy": "S 68%, In 29%"}, {"frequency_cm-1": 202, "symmetry": "Ag", "relative_intensity": null, "raman_active": true, "kinetic_energy": "S 86%"}, {"frequency_cm-1": 209, "symmetry": "Bu (⊥ b)", "relative_intensity": 26, "raman_active": false, "kinetic_energy": "S 79%, Cu 17%", "motion": "stretches Cu–S"}, {"frequency_cm-1": 212, "symmetry": "Bg", "relative_intensity": null, "raman_active": true, "kinetic_energy": "S 71%, Cu 28%", "motion": "stretches Cu–S"}, {"frequency_cm-1": 224, "symmetry": "Ag", "relative_intensity": null, "raman_active": true, "kinetic_energy": "S 82%"}, {"frequency_cm-1": 229, "symmetry": "Bg", "relative_intensity": null, "raman_active": true, "kinetic_energy": "S 84%"}, {"frequency_cm-1": 232, "symmetry": "Bu (⊥ b)", "relative_intensity": 36, "raman_active": false, "kinetic_energy": "S 74%, Cu 18%", "motion": "stretches Cu–S"}, {"frequency_cm-1": 247, "symmetry": "Bu (⊥ b)", "relative_intensity": 22, "raman_active": false, "kinetic_energy": "S 74%, In 21%"}, {"frequency_cm-1": 247, "symmetry": "Ag", "relative_intensity": null, "raman_active": true, "kinetic_energy": "S 84%", "motion": "stretches Cu–S"}, {"frequency_cm-1": 269, "symmetry": "Ag", "relative_intensity": null, "raman_active": true, "kinetic_energy": "S 95%", "motion": "stretches Cu–S"}, {"frequency_cm-1": 274, "symmetry": "Bu (⊥ b)", "relative_intensity": 3, "raman_active": false, "kinetic_energy": "S 97%"}, {"frequency_cm-1": 289, "symmetry": "Ag", "relative_intensity": null, "raman_active": true, "kinetic_energy": "S 96%"}, {"frequency_cm-1": 295, "symmetry": "Bu (⊥ b)", "relative_intensity": 4, "raman_active": false, "kinetic_energy": "S 96%"}, {"frequency_cm-1": 300, "symmetry": "Ag", "relative_intensity": null, "raman_active": true, "kinetic_energy": "S 92%"}]}, "ground_state": {"method": "r²SCAN", "program": "dft", "energy_above_hull_meV_per_atom": 48, "magnetic_order": "none"}, "notes_on_the_results": {"notes": ["The Born charges, as means over directions and each element's atoms, are 2.75 for Sr, 0.64 for Cu, 3.49 for In and −2.30 for S. A line's dipole needn't follow from the mean Born charges, since their principal values run from 2.24 to 3.46 for Sr, from 0.28 to 0.97 for Cu, from 2.26 to 4.13 for In and from −2.77 to −1.26 for S."]}, "run_times": {"this_property": ["r²SCAN DFPT Γ-point phonons, permittivity and Born charges with their ground state (12 atoms, 80 k-points, further k-points of its own for the field's response): 91 s on 16 vCPUs (Intel Xeon)."]}}